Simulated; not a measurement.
{"formula": "Bi6CoO8(SO4)2", "space_group": "C2", "property": "magnetic ground state among collinear orders", "method": {"name": "r²SCAN+U (U = 2.3 eV on Co)", "program": "dft", "known_error": "On oxides and halides with a U in our tests, it told rightly whether a magnet has a net moment or is an antiferromagnet in 158 of 184, missed measured ordered moments by 0.3 μB on average, and gave an order to 10 of 11 that really have none."}, "notes": ["The moments are spins alone, and a site's is that within a sphere whose radius is about 0.4 of its atom's shortest bond.", "A label such as O4 counts that element's sites, in the structure's order.", "The values with spin–orbit coupling rest on a further run, with no atom moved and the spins started along c. All the others leave it out.", "In our tests on oxides, the gap in r²SCAN with a U missed measured ones by 0.5 eV on average, and was about as often too wide as too narrow.", "With spin–orbit coupling a gap in r²SCAN+U is usually too narrow, so it needn't be nearer the real one than the gap without."], "caution": "Some of these results are doubtful; see the notes after them.", "values": {"magnetic_order": "ferromagnetic", "kind_of_order_is_decided_in_this_method": false, "net_moment_μB_per_formula_unit": 3.0, "magnetisation_T": 0.096, "site_moments_μB": {"Co": 2.51, "O4": 0.04}, "with_spin_orbit": {"sizes_of_spin_moments_μB": {"Co": 2.51}, "net_spin_moment_μB_per_formula_unit": 3.0}, "without_it_on_the_same_k_points": {"sizes_of_spin_moments_μB": {"Co": 2.51}, "net_spin_moment_μB_per_formula_unit": 3.0}, "list_of_orders": [{"order": "spins opposed in all of the Co–Co pairs at 5.60 Å, half at 8.16 Å and half at 8.91 Å", "energy_meV_per_magnetic_atom": -0.3}, {"order": "spins opposed in none of the Co–Co pairs at 5.60 Å, all at 8.16 Å and all at 8.91 Å", "energy_meV_per_magnetic_atom": 0.0}, {"order": "spins opposed in none of the Co–Co pairs at 5.60 Å, all at 8.16 Å and none at 8.91 Å", "energy_meV_per_magnetic_atom": 0.0}, {"order": "spins opposed in none of the Co–Co pairs at 5.60 Å, none at 8.16 Å and all at 8.91 Å", "energy_meV_per_magnetic_atom": 0.0}, {"order": "parallel spins", "energy_meV_per_magnetic_atom": 0}]}, "structure": {"cell": {"a": 15.323, "b": 5.596, "c": 11.209, "beta": 131.03}, "sites": [["Bi", "4c", 0.0212, -0.005, 0.6934], ["Bi", "4c", 0.1541, 0.5, 0.6459], ["Bi", "4c", 0.1601, 0.5781, 0.994], ["Co", "2a", 0, 0.024, 0], ["S", "4c", 0.1496, 0.4608, 0.2885], ["O", "2b", 0, 0.2698, 0.5], ["O", "2b", 0, 0.7503, 0.5], ["O", "4c", 0.0695, 0.4877, 0.3196], ["O", "4c", 0.0911, 0.9278, 0.9465], ["O", "4c", 0.1186, 0.2372, 0.1944], ["O", "4c", 0.1324, 0.6677, 0.1909], ["O", "4c", 0.163, 0.7271, 0.8129], ["O", "4c", 0.1727, 0.2308, 0.8156], ["O", "4c", 0.2294, 0.9447, 0.5661]], "relaxed_in": "r²SCAN+U (U = 2.3 eV on Co)", "starting_structure": "a calculated one from the Materials Project"}, "ground_state": {"method": "r²SCAN+U", "program": "dft", "energy_above_hull_meV_per_atom": 0}, "notes_on_the_results": {"notes": ["By their coarse meshes of k-points, the list's energies can be several meV off.", "The lowest orders that were compared lie within 1 meV per magnetic atom of each other, so in this method the crystal would order only below about 10 K, if at all, unless other pairs of spins couple more strongly.", "The magnetic order is undecided, since the lowest states are too close to rank with confidence. One of them has opposed spins and no net moment, and the values are for another.", "No state is clearly lower than this one, of those found from six collinear starts. The list's distances and energies, per Co, are from rougher runs with fewer k-points, on the structure relaxed from parallel spins. With the full k-points, and relaxed only where that promised a gain, the best other state lies 0.3 meV per Co lower. That is so slight that parallel spins are shown by convention. In the rougher runs, an opposed order at 0.0 meV per Co has a gap in r²SCAN+U that is 0.07 eV wider than parallel spins'. The list leaves out the state without moments, which lies at +2951.", "The electrons with a U may settle in several states, and this is the lowest that a search found in this cell."]}}